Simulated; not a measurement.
{"formula": "Er3Al5O12", "space_group": "Ia-3d", "property": "sound speeds, the Debye temperature, and rough estimates of the thermal conductivity", "method": {"name": "Christoffel's equation for sound, starting from the crystal as relaxed in revPBE", "program": "dft", "run_in": "revPBE", "by_quantity": ["Debye temperature, longitudinal speed of sound, transverse speed of sound: revPBE, from the elastic constants"], "in_general": "The elastic constants, from strained cells in the ground state's own method, give the speeds and the Debye temperature. Cahill's model gives the conductivity of a glass, and Slack's formula a rough one for the crystal, with no scattering calculated and the anharmonicity guessed from Poisson's ratio. In our test on 51 measured crystals, with r²SCAN's elastic constants, Slack's was typically off by a factor of 2.6, either way. The ground state's own program gives the stresses. Our own scripts fit the elastic constants to them, and apply the published formulas.", "caveats": ["Our PAW files hold the 4f electrons of Er in the core, as those of a trivalent ion, so its 4f moments and levels are left out unless a method treats that shell by name."]}, "structure": {"cell": {"a": 12.123}, "sites": [["Er", "24c", 0.125, 0, 0.25], ["Al", "16a", 0, 0, 0], ["Al", "24d", 0.375, 0, 0.25], ["O", "96h", 0.0295, 0.0509, 0.6496]], "relaxed_in": "revPBE", "starting_structure": "a measured one from the Crystallography Open Database"}, "values": {"longitudinal_sound_speed_of_a_polycrystal_in_km/s": 6.96, "shear_sound_speed_of_a_polycrystal_in_km/s": 4.05, "Debye_mean_of_the_sound_speeds_in_km/s": 4.5, "highest_sound_speed_in_any_direction_in_km/s": 7.02, "lowest_sound_speed_in_any_direction_in_km/s": 3.94, "acoustic_impedance_of_a_polycrystal_in_MRayl": 43.0, "Debye_temperature_from_the_elastic_constants_in_K": 599, "least_lattice_thermal_conductivity_at_300_K_by_Cahill's_model_in_W/(m_K)": 1.34, "lattice_thermal_conductivity_at_300_K_by_Slack's_formula_in_W/(m_K)": 5.3}, "notes_on_the_results": {"notes": ["Sound, from the elastic constants by the DFT code's revPBE: in a polycrystal 6.96 km/s lengthwise and 4.05 in shear, from a bulk modulus of 164 GPa, a shear modulus of 101 GPa and a density of 6.18 g/cm³. Its acoustic impedance is 43.0 MRayl.", "The three waves' speeds in km/s are 6.87, 4.13 and 4.13 along a. Over all directions they range from 3.94 to 7.02.", "Debye temperature: 599 K, from a mean speed of 4.50 km/s, which is over the single crystal's directions and weights the slowest waves most.", "Cahill's model gives 1.34 W/(m K) at 300 K for the conductivity that its lattice would have as a glass, which is roughly the least that it could have.", "Slack's formula gives 5.3 W/(m K) at 300 K, for 80 atoms in the primitive cell and a Grüneisen parameter of 1.47, which is only guessed from Poisson's ratio, 0.24. No scattering of phonons was calculated."]}, "run_times": {"this_calculation": ["revPBE relaxation in a fixed cell for the elastic constants, 2 runs (80 atoms, 3×3×3 k-mesh): 76 s (5 steps) and 89 s (6 steps) on 16 vCPUs (AMD EPYC)."]}}